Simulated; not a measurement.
{"formula": "K2Cu3FeF12", "space_group": "P1", "property": "orbital make-up of the electronic states", "method": {"name": "r²SCAN+U (U = 3 eV on Cu and 2.5 eV on Fe), with Löwdin's projections of the states", "program": "our DFT code", "known_error": "In our tests on eleven compounds of Cr to Ni, VASP's U, which acts on other orbitals than our DFT code's, gave the d states 1 to 9 points more of the valence edge, in one made the lowest empty state another band's, and moved the d states' centre up by up to 0.4 eV and the anion's p down by up to 0.6 in the five where those were compared, while another choice of orbitals often changes a share by 10 to 60% of itself."}, "notes": ["Our DFT code projects the states on free atoms' orbitals, made orthogonal by Löwdin's method, and our own script averages over energy, so counts and shares are approximate.", "A shell's centre is the mean energy of the middle 80% of its filled states, over all its element's atoms, and its marks are the means around their 10% and 90% points. Its count includes its share of the bonds, so a formally empty shell has one too.", "What a shell has below the lowest energy that is counted, as in the 2s bands of N, O and F, is left out, so its count can be short.", "Energies are from the valence-band top, and states are counted down to −12 eV, or −17 for K 3p. A shell may have gaps between its marks, so its centre is a mean and needn't be a level. Weight in a distant band can pull a mark far out, and the centre too.", "The U lowers the filled states of the shell that it acts on and raises the empty ones, so these figures depend on its size.", "The shares of the highest filled and the lowest empty state are means over any states that are degenerate with them. Those within 0.3 eV can differ, since a flatter band nearby can outweigh that state.", "The rest of the states lies in shells that aren't named, such as most elements' outer s, or in no orbital, as between the atoms. Most metals' empty p shells aren't projected on, so their neighbours' counts and shares take in part of that weight.", "The remaining notes are on the crystal's structure and ground state.", "In our tests on five chlorides and bromides, the gap in r²SCAN with a U was up to 1.5 eV too narrow. We have tested no fluoride, whose gap may be several eV too narrow.", "r²SCAN+U can choose the wrong magnetic order, or give one to a crystal that really has none.", "Where Cu is beyond divalent, the gap and the moments can be false: r²SCAN with a U gave both to LaCuO₃, whose films are paramagnetic metals (Wang et al., arXiv:2504.07369, 2025).", "With a U, an order of the d orbitals can distort a crystal far more than it really does."], "caution": "The crystal's structure or ground state is in some doubt; see the notes after the results.", "structure": {"cell": {"a": 6.989, "b": 7.147, "c": 7.191, "alpha": 94.32, "beta": 116.39, "gamma": 116.82}, "sites": [["K", "1a", 0, 0, 0], ["K", "1a", 0.4994, 0.247, 0.7349], ["Cu", "1a", 0.3578, 0.6379, 0.4875], ["Cu", "1a", 0.8617, 0.6381, 0.4858], ["Cu", "1a", 0.8669, 0.1398, 0.4948], ["Fe", "1a", 0.3627, 0.6413, 0.9959], ["F", "1a", 0.1104, 0.2744, 0.4191], ["F", "1a", 0.1155, 0.3327, 0.7928], ["F", "1a", 0.1209, 0.7203, 0.4281], ["F", "1a", 0.1285, 0.7275, 0.8602], ["F", "1a", 0.232, 0.5435, 0.1792], ["F", "1a", 0.4858, 0.7213, 0.8003], ["F", "1a", 0.5977, 0.5523, 0.1234], ["F", "1a", 0.6158, 0.5744, 0.5609], ["F", "1a", 0.6246, 0.9431, 0.1998], ["F", "1a", 0.6397, 0.0014, 0.5865], ["F", "1a", 0.7478, 0.3284, 0.4229], ["F", "1a", 0.9907, 0.9531, 0.5814]], "relaxed_in": "r²SCAN+U (U = 3 eV on Cu and 2.5 eV on Fe)", "starting_structure": "a guess, made by putting other elements into a known structure and scaling its cell"}, "values": {"filled_shells": {"K 3p": {"electrons_per_atom": 6.0, "centre_eV": -11.2, "lower_mark_eV": -11.3, "upper_mark_eV": -11.1}, "Cu 3d": {"electrons_per_atom": 8.9, "centre_eV": -3.64, "lower_mark_eV": -6.5, "upper_mark_eV": -1.0}, "Fe 3d": {"electrons_per_atom": 5.5, "centre_eV": -5.73, "lower_mark_eV": -7.2, "upper_mark_eV": -1.9}, "F 2p": {"electrons_per_atom": 5.7, "centre_eV": -2.98, "lower_mark_eV": -5.5, "upper_mark_eV": -1.4}}, "shares_within_0.3_eV_of_the_valence_band_top_percent": {"Cu 3d": 57, "F 2p": 39, "Fe 3d": 2, "the rest": 3}, "shares_within_0.3_eV_of_the_conduction_band_bottom_percent": {"Cu 3d": 59, "F 2p": 37, "Fe 3d": 1, "the rest": 3}, "shares_of_the_highest_filled_state_percent": {"Cu 3d": 51, "F 2p": 44, "Fe 3d": 3, "the rest": 2}, "shares_of_the_lowest_empty_state_percent": {"Cu 3d": 65, "F 2p": 32, "the rest": 3}, "other_spins_edge_below_the_valence_band_top_eV": 0.18, "other_spins_edge_above_the_conduction_band_bottom_eV": 1.91, "top_and_bottom_have_opposite_spins": false}, "ground_state": {"method": "r²SCAN+U", "program": "our DFT code", "energy_above_hull_meV_per_atom": 13, "magnetic_order": "ferrimagnetic"}, "notes_on_the_results": {"notes": ["The highest energy at which K 3p holds most of the states is −11.10 eV, and the next band begins 3.20 eV above that.", "The remaining notes are on the crystal's structure and ground state.", "The crystal's relaxation began in space group R-3m with 18 atoms in the primitive cell, and didn't keep that symmetry.", "The electrons with a U may settle in several states, and this is the lowest that a search found in this cell."]}, "run_times": {"this_property": ["Our DFT code, r²SCAN+U single point with density of states (36 atoms, 48 k-points, 405-point k-mesh for the density of states, spin-polarised): 18 min on 16 vCPUs (Intel Xeon)."]}}